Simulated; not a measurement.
{"formula": "SrUF6", "space_group": "Fm-3m", "property": "electric field gradients and quadrupole couplings", "method": {"name": "r²SCAN+U (U = 1 eV on uranium)", "program": "dft", "known_error": "In our tests on 74 crystals, none a known magnet or with a U, 83 quadrupole couplings lay typically 10% from the measured ones, but small ones can be far off, and in four salts with nearly degenerate d orbitals Fe's Mössbauer splittings were mostly 1.6 to 3 times too large."}, "notes": ["The gradients are for atoms at rest. Vzz is the tensor's principal value of largest size. A coupling is the size of eQVzz/h, for the isotope's tabulated quadrupole moment Q (Stone, IAEA, INDC(NDS)-0833, 2021).", "Spin–orbit coupling is left out, which can move the gradients at and beside U. In our tests it moved some heavy elements' by next to nothing, and Bi's in Bi₂Se₃ by over half.", "The gradients are those of the magnetic state, whose order, uneven filling of the orbitals or slight distortion can give a site a gradient or an asymmetry that the structure's symmetry forbids. Where it makes a site's atoms differ, the largest is given. An NQR line leaves out the hyperfine field of that order, which would split it.", "The remaining notes are on the crystal's structure and ground state.", "The ground state's moments on uranium are the spins alone, without the orbital moments that spin–orbit coupling brings. The real moments on uranium, and their order, may be quite different, or they may vanish.", "In our tests on UO₂, CeO₂ and CeF₃, the gap in r²SCAN+U was about 1 to 3 eV too narrow (against the measured gaps in Chen and Kaltsoyannis, J. Phys. Chem. C 126, 11426, 2022; Lukens et al., Chemical Science, 2023; and Itoh et al., Journal of Luminescence, 2009).", "With spin–orbit coupling a gap in r²SCAN+U is usually too narrow, so it needn't be nearer the real one than the gap without.", "r²SCAN+U can choose the wrong magnetic order, or give one to a crystal that really has none."], "caution": "The crystal's structure or ground state is in some doubt; see the notes after the results.", "values": {"sites": {"Sr": {"Vzz_1e21_V_per_m2": -0.45, "asymmetry": 0.0, "isotope": "87Sr", "quadrupole_coupling_size_MHz": 3.33, "highest_NQR_line_MHz": 0.556}, "U": {"Vzz_1e21_V_per_m2": null}, "F": {"Vzz_1e21_V_per_m2": 3.21, "asymmetry": 0.13, "Vzz_axis": "along ⟨100⟩ (along its bonds to Sr and U)"}}}, "structure": {"cell": {"a": 9.212}, "sites": [["Sr", "4a", 0, 0, 0], ["U", "4b", 0.5, 0.5, 0.5], ["F", "24e", 0.2624, 0, 0]], "relaxed_in": "r²SCAN+U (U = 1 eV on uranium)", "starting_structure": "a calculated one from the Alexandria database"}, "ground_state": {"method": "r²SCAN+U", "program": "dft", "energy_above_hull_meV_per_atom": 98, "magnetic_order": "ferromagnetic", "kind_of_order_is_decided_in_this_method": false}, "notes_on_the_results": {"notes": ["In 10²¹ V/m², Vzz comes out as +0.41 (asymmetry 0.00) at U. That isn't given as a value, since the f shell may be partly filled, and this calculation can't be relied on for which of its orbitals are filled.", "Among the atoms of F, Vzz lies along 3 different directions.", "By Löwdin's projections, F's p orbital along the axis of Vzz holds 1.81 electrons, and the two across it 1.88 each on average. These counts move charge from anions to cations, so they compare only between sites with like neighbours, and to about 0.03 electron. In our tests an imbalance of under 0.2 electron followed the gradient poorly.", "The remaining notes are on the crystal's structure and ground state.", "The magnetic order is undecided, since the lowest states are too close to rank with confidence.", "An order of the f orbitals strains the crystal by up to 2.0% and shifts atoms by up to 0.02 Å, which is averaged out in the structure that is given.", "The electrons with a U may settle in several states, and this is the lowest that a search found in this cell. An order of f orbitals can distort a crystal far more here than it really does."]}, "run_times": {"this_property": ["r²SCAN+U single point with electric field gradients (8 atoms, 6×6×6 k-mesh, spin-polarised): 18 s on 4 vCPUs (AMD EPYC).", "r²SCAN+U single point (8 atoms, 6×6×6 k-mesh, spin-polarised): 17 s on 4 vCPUs (AMD EPYC).", "Together these used 2.3 vCPU-minutes."]}}